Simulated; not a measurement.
{"material": "amorphous Ta₃₉Al₃₇Zr₂₄ oxide", "family": "amorphous high-κ oxides", "design": {"base": "Zr", "second": "Al", "second_percent": 37, "third": "Ta", "third_percent": 39, "fourth": null, "fourth_percent": 0, "nitrogen": 0}, "nominal_atomic_percent": {"Al": 12.29, "O": 66.78, "Ta": 12.96, "Zr": 7.97}, "method": "One cell of this glass, which learned potentials quenched from the melt and DFT then relaxed. One cell's values scatter about the glass's. Springs kept the hot anions from pairing. So fast a quench leaves more disorder than a real glass has, and the composition may really crystallise or unmix. VASP then calculated the cells in r²SCAN+rVV10 at one k-point, without spin. A cell counts as relaxed if no force is over 0.15 eV/Å. A learned potential proposes how the ions follow a strain or a field, and directions in which it slides are pinned. That can leave one cell's modulus a fifth too high. The moduli are Voigt's averages, an upper bound. Neighbours are counted within 1.32 times the cation's usual distance to its three nearest anions, and their means are over the cations. The mean bond length averages each kind of bond's median. The formation energy is from the elements' crystals and molecules, whose runs had their own cutoff and k-meshes, with no correction. The electrons' responses are plain r²SCAN's. The spectrum is of independent electrons on a finer mesh, with the empty bands raised by HSE06's shift. Tauc's line is fitted where α is 30,000 to 200,000 per cm, and no gap is given where it ends well below the cells' lowest transitions. The index is at 633 nm, from ε∞ in a finite field, with that spectrum's dispersion.", "check_against_measurements": {"summary": "Against measurements on dense films and bulk glasses of oxides and oxynitrides, this method's mean error, and its root-mean-square error in a change, were: density 1% low and 5% (45 cases); Young's modulus 18% low and 21% (29 cases); index 1% high and 3% (34 cases); dielectric constant κ 3% low and 37% (76 cases); Tauc gap 13% low and 23% (31 cases, and 1 with no value). Over amorphous materials of all sorts, they were 1% high and 2% for 50 bond lengths, and 1% high and 13% for 53 coordination numbers. No formation energy or thermal conductivity was compared.", "properties": {"density": {"bar": "met", "least_change_taken_as_resolved": "12%"}, "Young's modulus": {"bar": "missed, with an error in a change of 21% (23% among films), against a bar of 11% and 64% for predicting no change", "least_change_taken_as_resolved": "26%"}, "refractive index": {"bar": "missed, with an error in a change of 4.1% among films, against a bar of 3.5% and 19% for predicting no change", "least_change_taken_as_resolved": "7%"}, "dielectric constant κ": {"bar": "missed, with an error in a change of 37% (45% among films), against a bar of 15% and 90% for predicting no change", "least_change_taken_as_resolved": "57%"}, "Tauc gap": {"bar": "missed, with an error in a change of 23%, against a bar of 9% and 39% for predicting no change", "least_change_taken_as_resolved": "26%"}, "mean bond length": {"bar": "missed, with an error in a change of 2.7% among films, against a bar of 2% and 22% for predicting no change", "least_change_taken_as_resolved": "4%"}, "mean coordination number": {"bar": "missed, with an error in a change of 13% (15% among films), against a bar of 10% and 69% for predicting no change", "least_change_taken_as_resolved": "17%"}}}, "atoms_in_the_cell": {"Al": 12, "O": 69, "Ta": 14, "Zr": 8}, "density_g_per_cm3": 6.028, "youngs_modulus_gpa": 126.199, "mean_coordination": 5.618, "mean_bond_length_angstrom": 1.981, "formation_energy_ev_per_atom": -3.236, "bulk_modulus_gpa": 105.644, "shear_modulus_gpa": 48.504, "failures": [], "structure_from_the_learned_potential": {"cubic_cell_side_angstrom": 10.923, "positions_angstrom": {"Al": [[10.842, 4.958, 1.86], [9.769, 6.965, 4.033], [6.69, 6.787, 4.385], [6.407, 1.53, 2.7], [6.274, 5.709, 7.485], [2.779, 8.959, 0.577], [3.793, 10.779, 7.114], [9.651, 0.026, 8.97], [5.99, 4.122, 4.632], [4.824, 8.604, 8.546], [2.52, 5.81, 0.47], [6.765, 1.649, 10.762]], "O": [[5.536, 2.867, 5.731], [0.491, 1.717, 9.802], [9.098, 4.598, 0.519], [1.335, 8.461, 10.36], [10.457, 8.569, 4.237], [10.086, 5.673, 5.101], [6.86, 10.825, 0.201], [1.358, 1.273, 6.71], [10.695, 3.603, 6.681], [7.201, 4.107, 7.84], [5.551, 1.956, 1.179], [6.145, 7.307, 0.853], [2.056, 6.889, 3.934], [6.765, 3.163, 3.282], [10.459, 1.178, 1.101], [0.432, 3.446, 0.883], [6.439, 5.608, 5.654], [2.104, 3.654, 8.22], [0.809, 6.042, 0.653], [6.758, 9.298, 2.364], [8.461, 9.817, 8.026], [9.786, 1.191, 7.508], [0.269, 2.149, 4.547], [9.579, 9.737, 10.391], [4.357, 9.536, 1.643], [5.826, 2.635, 9.665], [8.157, 7.715, 4.333], [0.93, 4.555, 3.392], [8.959, 7.247, 10.699], [1.775, 6.795, 8.333], [3.418, 0.432, 5.512], [10.27, 7.862, 8.377], [5.229, 0.552, 3.503], [8.684, 1.262, 9.949], [3.065, 9.397, 8.006], [9.388, 9.315, 2.058], [1.036, 8.88, 6.344], [6.601, 9.686, 4.849], [8.023, 2.438, 0.952], [9.935, 3.516, 9.01], [3.47, 5.11, 10.066], [4.594, 4.979, 3.844], [10.092, 6.586, 2.353], [8.546, 3.26, 5.316], [0.264, 10.304, 8.308], [7.095, 5.683, 3.049], [6.048, 4.667, 0.965], [3.306, 9.278, 4.107], [5.29, 7.545, 3.661], [2.209, 1.407, 2.627], [4.249, 8.982, 10.24], [9.426, 4.038, 2.908], [3.356, 7.234, 1.087], [6.571, 8.681, 9.513], [4.857, 6.924, 7.935], [3.377, 4.746, 1.66], [8.946, 10.506, 5.335], [1.013, 10.627, 4.446], [2.884, 2.37, 10.901], [2.178, 10.684, 0.417], [2.806, 3.143, 4.705], [1.343, 8.802, 2.052], [7.64, 6.766, 7.974], [4.877, 4.45, 7.746], [7.124, 1.479, 7.337], [2.666, 5.394, 6.001], [7.961, 0.505, 2.89], [5.402, 9.888, 7.329], [4.207, 1.39, 7.875]], "Ta": [[5.516, 2.667, 7.591], [8.514, 7.983, 9.041], [1.558, 1.392, 0.838], [2.664, 5.009, 4.227], [1.478, 8.688, 3.915], [1.208, 8.566, 8.3], [7.739, 4.297, 1.899], [5.041, 9.629, 3.475], [10.258, 3.818, 4.707], [5.892, 9.068, 0.397], [2.113, 1.411, 4.551], [0.715, 2.523, 8.02], [9.835, 2.858, 10.805], [8.335, 9.618, 3.688]], "Zr": [[8.707, 3.002, 7.291], [3.141, 5.465, 8.006], [10.892, 10.632, 6.215], [7.217, 10.527, 6.662], [10.634, 7.894, 0.722], [4.455, 3.481, 0.179], [8.859, 0.026, 0.954], [4.942, 6.208, 2.031]]}}, "structure_relaxed_by_dft": {"cubic_cell_side_angstrom": 10.892, "positions_angstrom": {"Al": [[10.803, 4.937, 1.86], [9.724, 6.95, 4.044], [6.647, 6.769, 4.383], [6.392, 1.529, 2.69], [6.254, 5.689, 7.468], [2.769, 8.932, 0.58], [3.773, 10.739, 7.11], [9.633, 0.03, 8.945], [5.988, 4.091, 4.624], [4.823, 8.581, 8.538], [2.501, 5.788, 0.469], [6.76, 1.654, 10.718]], "O": [[5.518, 2.83, 5.706], [0.482, 1.698, 9.775], [9.083, 4.596, 0.508], [1.33, 8.431, 10.331], [10.379, 8.573, 4.241], [10.059, 5.657, 5.102], [6.844, 10.805, 0.204], [1.374, 1.246, 6.678], [10.685, 3.588, 6.649], [7.191, 4.111, 7.822], [5.547, 1.96, 1.171], [6.133, 7.282, 0.841], [2.023, 6.853, 3.912], [6.754, 3.164, 3.259], [10.435, 1.177, 1.105], [0.448, 3.436, 0.882], [6.411, 5.578, 5.639], [2.133, 3.631, 8.172], [0.793, 6.024, 0.658], [6.736, 9.273, 2.362], [8.443, 9.798, 8.004], [9.782, 1.189, 7.488], [0.269, 2.13, 4.53], [9.539, 9.717, 10.355], [4.336, 9.516, 1.646], [5.82, 2.64, 9.63], [8.113, 7.696, 4.339], [0.926, 4.531, 3.38], [8.918, 7.233, 10.686], [1.721, 6.734, 8.337], [3.436, 0.416, 5.497], [10.234, 7.834, 8.334], [5.2, 0.572, 3.488], [8.658, 1.269, 9.914], [3.054, 9.348, 7.989], [9.357, 9.287, 2.046], [1.054, 8.837, 6.299], [6.57, 9.658, 4.841], [8.017, 2.433, 0.949], [9.929, 3.508, 8.969], [3.461, 5.103, 10.042], [4.608, 4.947, 3.817], [10.053, 6.567, 2.366], [8.508, 3.252, 5.302], [0.269, 10.259, 8.277], [7.082, 5.688, 3.039], [6.029, 4.662, 0.949], [3.284, 9.231, 4.114], [5.256, 7.529, 3.652], [2.212, 1.405, 2.61], [4.231, 8.959, 10.219], [9.404, 4.017, 2.886], [3.337, 7.211, 1.087], [6.545, 8.669, 9.486], [4.843, 6.905, 7.912], [3.353, 4.728, 1.669], [8.903, 10.502, 5.323], [1.003, 10.601, 4.423], [2.873, 2.364, 10.826], [2.172, 10.645, 0.401], [2.797, 3.136, 4.708], [1.333, 8.779, 2.056], [7.604, 6.769, 7.931], [4.869, 4.433, 7.731], [7.107, 1.477, 7.343], [2.693, 5.397, 5.968], [7.936, 0.513, 2.891], [5.385, 9.86, 7.321], [4.18, 1.372, 7.883]], "Ta": [[5.489, 2.65, 7.571], [8.49, 7.965, 9.017], [1.557, 1.386, 0.821], [2.677, 4.984, 4.19], [1.464, 8.655, 3.929], [1.215, 8.527, 8.27], [7.711, 4.306, 1.881], [5.013, 9.613, 3.482], [10.235, 3.805, 4.679], [5.875, 9.052, 0.411], [2.121, 1.395, 4.537], [0.73, 2.512, 7.985], [9.814, 2.854, 10.768], [8.324, 9.584, 3.684]], "Zr": [[8.687, 3.0, 7.272], [3.134, 5.465, 7.972], [10.852, 10.595, 6.191], [7.188, 10.504, 6.649], [10.604, 7.874, 0.733], [4.437, 3.469, 0.164], [8.828, 0.039, 0.961], [4.932, 6.198, 2.017]]}}, "run_times": ["melt and quench on the learned potential PET-MAD-S 1.6 (with VASP's single points, to correct its pressure), 6 runs (96 to 103 atoms): 7,172 to 8,355 s each on 4 vCPUs (AMD EPYC).", "r²SCAN+rVV10 relaxation in VASP, 6 runs (96 to 103 atoms): 369 to 937 s each on 16 vCPUs (AMD EPYC).", "r²SCAN response to a field in VASP, 4 runs (96 to 103 atoms): 1,118 to 2,186 s each on 16 vCPUs (AMD EPYC, Intel Xeon).", "r²SCAN+rVV10 force constants in VASP, 4 runs (96 to 103 atoms): 511 to 728 s each on 16 vCPUs (AMD EPYC, Intel Xeon).", "r²SCAN+rVV10 elastic constants in VASP, 6 runs (96 to 103 atoms): 882 to 1,330 s each on 16 vCPUs (AMD EPYC).", "HSE06 levels in VASP, 4 runs (96 to 103 atoms): 130 to 225 s each on 16 vCPUs (AMD EPYC, Intel Xeon).", "r²SCAN optical spectrum in VASP, 4 runs (96 to 103 atoms): 420 to 864 s each on 16 vCPUs (AMD EPYC, Intel Xeon)."]}